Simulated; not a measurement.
{"reaction": "Si(OH)(OtBu)3 → Si(OH)2(OtBu)2 + Me2C=CH2", "what": "Loss of an alkene from OtBu in tris(tert-butoxy)(hydroxy)silane, in the gas", "ligands": {"OH": "hydroxo", "OtBu": "tert-butoxo"}, "about": "Each species is calculated as one uncharged molecule in vacuum, in its lowest form found, whatever its form in a real solid, liquid or vapour. Molecules are chosen to fill series, and some have never been made.", "method": {"program": "The DFT code, in Gaussian basis sets, with all electrons and scalar relativity (X2C).", "structures": "Shapes, conformers and spins were searched with the learned potential OrbMol-v2. The lowest few of each spin were then relaxed in PBE0-D3(BJ), which also gave the harmonic vibrations. That used x2c-TZVPPall on C and H, and the energies' basis on other atoms.", "energies": "Single points on those structures, each with a search for lower electronic states, in x2c-TZVPPall (quadruple zeta from K on) with added diffuse functions, and with no counterpoise correction. Open shells are unrestricted, and so is a singlet where that lowers it. Each species has the spin that is lowest in ωB97M-V, which is the main method. ωB97M(2) is a double hybrid.", "thermal_terms": "An ideal gas at 1 bar, of rigid rotors with PBE0-D3(BJ)'s unscaled harmonic vibrations. The entropy of modes under about 100 cm⁻¹ is damped by Grimme's formula. Only one conformer counts, so entropies and free energies of floppy molecules are rough. All the methods share these terms, and the spin–orbit shift.", "charges_and_bond_orders": "Intrinsic charges and spin populations come from the DFT code's own form of intrinsic atomic orbitals, and bond orders are Wiberg–Mayer indices in similar orbitals.", "spin_orbit_coupling": "Only degenerate radicals' first-order lowering is counted, from their PBE0 orbitals, or for a free atom from the DFT code's built-in PBE atom."}, "check_against_measurements": "This kind of step is unchecked, as the check had no such case. On 16 measured enthalpies of reductive elimination (of H2, CH4, SiH4 or a halogen, mostly from groups 13 and 14), ωB97M-V is off by a mean of 11 kJ/mol (3.7%), and passes the marks that were set beforehand.", "check_of_the_search": "Of 139 random reactions that were searched again, with 2.5 times the effort and other random starts, 0 of 263 species and 2 of 32 saddles came out over 4 kJ/mol lower. The largest fall in a barrier was 41 kJ/mol (13%). The reaction enthalpies moved by a mean of 0.1 kJ/mol (0.04%). That leaves out 1 whose repeat hadn't ended.", "products_less_reactants": {"enthalpy_at_298_K_kJ_per_mol": {"ωB97M-V": 66.9, "PBE0-D3(BJ)": 68.1, "r²SCAN-D4": 65.3, "ωB97M(2)": 66.2}, "agreement": "The 4 values agree on its sign. They span 3 kJ/mol, or 4% of ωB97M-V's.", "no_value": {"CCSD(T)": "A run failed, or lacked memory."}, "its_parts_kJ_per_mol": {"ωB97M-V electronic energy": 76.5, "spin–orbit shift": 0.0, "PBE0-D3(BJ) zero-point energy": -11.8, "heating to 298 K": 2.2}, "PBE0-D3(BJ)_entropy_at_298_K_J_per_mol_K": 190, "ωB97M-V_Gibbs_energy_at_1_bar_kJ_per_mol": {"298 K": 10, "500 K": -30, "700 K": -71}, "D3(BJ)_dispersion's_part_of_PBE0's_value_kJ_per_mol": 22.4}, "barrier": {"path": "One step, in the reactant's spin, in which a hydrogen moves from the alkyl group's second carbon to the ligand's donor atom, whose bond to that group breaks. No other mechanism was searched, and one may be faster.", "search": "It's the lowest found in 48 tries with the learned potential OrbMol-v2, refined in PBE0-D3(BJ). Only the potential's own saddle, which lies close by, was followed downhill to both sides.", "check_against_measurements": "This kind of step is unchecked, as the check had no such case. A check on 9 measured activation energies (of β-hydride elimination from alkyls of B, Al and Ga, and of the decay of SiH4, Si2H6 and GeH4) missed its marks, as only 5 gave a saddle in PBE0. With ωB97M-V added for such saddles, 9 of the same cases give one, and ωB97M-V is off by a mean of 10 kJ/mol (6.3%), and most on Si2H6, whose saddle lies under its products. Its changes between like molecules are 83% off, and too few are clear for a verdict.", "from_the_separate_reactants_to_the_saddle_without_tunnelling": {"enthalpy_at_298_K_kJ_per_mol": {"ωB97M-V": 230.2, "PBE0-D3(BJ)": 223.7, "r²SCAN-D4": 208.1, "ωB97M(2)": 233.6}, "agreement": "The 4 values agree on its sign. They span 26 kJ/mol, or 11% of ωB97M-V's.", "no_value": {"CCSD(T)": "A run failed, or lacked memory."}, "its_parts_kJ_per_mol": {"ωB97M-V electronic energy": 249.1, "spin–orbit shift": 0.0, "PBE0-D3(BJ) zero-point energy": -20.0, "heating to 298 K": 1.1}, "PBE0-D3(BJ)_entropy_at_298_K_J_per_mol_K": 12, "ωB97M-V_Gibbs_energy_at_1_bar_kJ_per_mol": {"298 K": 227, "500 K": 225, "700 K": 223}, "D3(BJ)_dispersion's_part_of_PBE0's_value_kJ_per_mol": -0.5}, "saddle_in_PBE0-D3(BJ)": {"imaginary_wavenumber_cm⁻¹": 1356, "breaking": [{"bond": "C–H", "length_Å": 1.243, "order": 0.52}, {"bond": "O–C", "length_Å": 2.221, "order": 0.21}], "forming": [{"bond": "O–H", "length_Å": 1.434, "order": 0.23}], "moving_hydrogen's_intrinsic_charge_e": 0.34, "centre's_intrinsic_charge_e": 1.75, "atoms_Å": "Si 0.000 0.000 0.000; O -0.468 -1.076 -1.165; H -0.061 -0.906 -2.014; C -2.919 2.631 -0.206; C -2.362 1.404 0.499; C -2.394 1.601 2.008; C -3.160 0.168 0.108; O -1.004 1.298 0.081; H -3.955 2.812 0.087; H -2.882 2.492 -1.288; H -2.327 3.512 0.048; H -3.421 1.707 2.364; H -1.934 0.747 2.506; H -1.845 2.505 2.282; H -2.776 -0.718 0.615; H -4.208 0.296 0.386; H -3.101 -0.002 -0.967; C 0.310 -2.004 3.371; C 0.235 -2.060 1.854; C 1.602 -2.392 1.273; C -0.796 -3.090 1.412; O -0.198 -0.770 1.436; H 1.042 -1.258 3.687; H -0.661 -1.727 3.784; H 0.601 -2.971 3.784; H 2.335 -1.636 1.561; H 1.562 -2.430 0.183; H 1.943 -3.362 1.638; H -0.511 -4.090 1.748; H -0.884 -3.093 0.326; H -1.771 -2.849 1.839; C 1.855 3.316 -0.114; C 2.379 2.285 0.805; C 3.603 1.632 0.556; C 1.694 2.107 2.104; O 1.448 0.592 -0.290; H 2.282 3.219 -1.110; H 0.768 3.273 -0.167; H 2.149 4.291 0.295; H 2.825 0.804 0.050; H 4.236 2.029 -0.230; H 4.106 1.168 1.397; H 1.958 1.161 2.573; H 0.613 2.180 2.003; H 2.038 2.919 2.756"}}, "rates": {"method": "Transition-state theory for this one path, with no tunnelling or recrossing. It's capped where the step or its reverse would outrun the collisions of hard spheres 5 Å across. It's the forward rate alone, in the high-pressure limit, so a small molecule at a reactor's pressure can be far slower, and a surface far faster. The rates aren't checked against measurements, and an error of 10 kJ/mol changes one 8-fold at 300 °C. The methods share their entropies, whose error can be tenfold too, and isn't in the spread.", "200 °C": {"log10_of_the_rate_per_s": {"ωB97M-V": -11.9, "PBE0-D3(BJ)": -11.1, "r²SCAN-D4": -9.4, "ωB97M(2)": -12.2}, "spread_across_methods_in_powers_of_ten": 2.8, "in_ωB97M-V": {"set_by": "the saddle", "ΔH_kJ_per_mol": 231, "log10_of_the_prefactor_of_exp(−ΔH/RT)_per_s": 13.6}}, "300 °C": {"log10_of_the_rate_per_s": {"ωB97M-V": -7.3, "PBE0-D3(BJ)": -6.7, "r²SCAN-D4": -5.3, "ωB97M(2)": -7.7}, "spread_across_methods_in_powers_of_ten": 2.3, "in_ωB97M-V": {"set_by": "the saddle", "ΔH_kJ_per_mol": 231, "log10_of_the_prefactor_of_exp(−ΔH/RT)_per_s": 13.7}}, "400 °C": {"log10_of_the_rate_per_s": {"ωB97M-V": -4.2, "PBE0-D3(BJ)": -3.7, "r²SCAN-D4": -2.5, "ωB97M(2)": -4.4}, "spread_across_methods_in_powers_of_ten": 2.0, "in_ωB97M-V": {"set_by": "the saddle", "ΔH_kJ_per_mol": 231, "log10_of_the_prefactor_of_exp(−ΔH/RT)_per_s": 13.7}}}, "species": [{"species": "Si(OH)(OtBu)3", "name": "tris(tert-butoxy)(hydroxy)silane", "formula": "C12H28O4Si", "spin": "singlet", "starts_relaxed": {"by the learned potential": 48, "by DFT, until clearly higher": 2}, "in_PBE0-D3(BJ)": {"bonds_to_the_centre": [{"ligand": "OH", "count": 1, "distances_Å": {"Si–O": 1.639}, "bond_order": 0.77, "relaxed_force_constant_N_per_m": 472, "ligand's_intrinsic_charge_e": -0.46}, {"ligand": "OtBu", "count": 3, "distances_Å": {"Si–O": 1.623}, "bond_order": 0.78, "relaxed_force_constant_N_per_m": 485, "ligand's_intrinsic_charge_e": -0.44}], "angles_degrees": {"O–Si–O": [105, 107, 108, 114, 115]}, "centre's_charge_e": {"intrinsic": 1.78, "Bader": 3.28}, "dipole_moment_D": 0.44, "highest_filled_level_eV": -7.74, "orbital_gap_eV": 7.48, "zero_point_energy_kJ_per_mol": 1038.4, "entropy_at_298_K_J_per_mol_K": 638, "strongest_harmonic_infrared_bands_[cm⁻¹,km/mol]": [[884, 194], [1089, 345], [1099, 472], [1222, 333], [3138, 238]], "atoms_Å": "Si 0.000 0.000 0.000; O -0.247 -1.036 -1.246; H 0.139 -0.768 -2.079; C -2.953 2.568 -0.292; C -2.403 1.340 0.413; C -2.469 1.514 1.922; C -3.161 0.095 -0.022; O -1.028 1.255 0.025; H -3.999 2.730 -0.025; H -2.884 2.447 -1.374; H -2.381 3.453 -0.007; H -3.505 1.619 2.251; H -2.027 0.652 2.422; H -1.921 2.409 2.222; H -2.773 -0.791 0.482; H -4.219 0.194 0.228; H -3.070 -0.053 -1.098; C 0.235 -2.096 3.307; C 0.250 -2.118 1.788; C 1.658 -2.375 1.276; C -0.715 -3.166 1.257; O -0.213 -0.828 1.379; H 0.910 -1.325 3.682; H -0.771 -1.878 3.670; H 0.549 -3.060 3.711; H 2.345 -1.605 1.633; H 1.682 -2.378 0.185; H 2.014 -3.344 1.629; H -0.417 -4.164 1.586; H -0.734 -3.147 0.167; H -1.723 -2.971 1.627; C 1.768 2.973 -0.349; C 2.164 1.700 0.383; C 3.648 1.425 0.216; C 1.805 1.795 1.859; O 1.493 0.596 -0.231; H 2.018 2.889 -1.408; H 0.695 3.143 -0.259; H 2.298 3.833 0.064; H 3.894 1.320 -0.841; H 4.241 2.240 0.634; H 3.922 0.499 0.725; H 2.063 0.871 2.379; H 0.738 1.978 1.990; H 2.352 2.617 2.325"}}, {"species": "Si(OH)2(OtBu)2", "name": "bis(tert-butoxy)dihydroxysilane", "formula": "C8H20O4Si", "spin": "singlet", "starts_relaxed": {"by the learned potential": 48, "by DFT, until clearly higher": 2}, "in_PBE0-D3(BJ)": {"bonds_to_the_centre": [{"ligand": "OH", "count": 2, "distances_Å": {"Si–O": 1.637}, "bond_order": 0.77, "relaxed_force_constant_N_per_m": 479, "ligand's_intrinsic_charge_e": -0.46}, {"ligand": "OtBu", "count": 2, "distances_Å": {"Si–O": 1.62}, "bond_order": 0.79, "relaxed_force_constant_N_per_m": 495, "ligand's_intrinsic_charge_e": -0.44}], "angles_degrees": {"O–Si–O": [106, 108, 113, 117]}, "centre's_charge_e": {"intrinsic": 1.8, "Bader": 3.28}, "dipole_moment_D": 0.73, "highest_filled_level_eV": -7.88, "orbital_gap_eV": 7.58, "zero_point_energy_kJ_per_mol": 743.3, "entropy_at_298_K_J_per_mol_K": 538, "strongest_harmonic_infrared_bands_[cm⁻¹,km/mol]": [[837, 238], [905, 252], [1105, 572], [1222, 156], [3942, 164]], "atoms_Å": "Si 0.000 0.000 0.000; O 1.145 0.835 -0.818; H 0.848 1.283 -1.609; O -0.947 0.944 0.944; H -0.570 1.201 1.785; C -2.311 -2.133 0.249; C -2.218 -1.321 -1.034; C -2.311 -2.231 -2.245; C -3.302 -0.256 -1.075; O -0.944 -0.674 -1.132; H -2.230 -1.489 1.126; H -3.270 -2.651 0.295; H -1.516 -2.878 0.293; H -2.207 -1.649 -3.162; H -3.273 -2.747 -2.267; H -1.516 -2.978 -2.221; H -3.215 0.331 -1.992; H -4.292 -0.716 -1.053; H -3.208 0.416 -0.222; C 1.729 -2.974 1.877; C 1.857 -1.906 0.805; C 3.148 -1.122 0.978; C 1.790 -2.533 -0.579; O 0.755 -1.015 1.012; H 0.790 -3.518 1.761; H 2.554 -3.686 1.812; H 1.742 -2.517 2.867; H 3.217 -0.333 0.228; H 4.013 -1.780 0.876; H 3.178 -0.664 1.968; H 0.851 -3.071 -0.713; H 1.865 -1.771 -1.357; H 2.612 -3.237 -0.711"}}, {"species": "Me2C=CH2", "name": "isobutene", "formula": "C4H8", "smiles": "C=C(C)C", "spin": "singlet"}], "run_times": ["search over shapes, conformers and spins, with the learned potential OrbMol-v2, 3 runs (12 to 45 atoms): 18 to 345 s each on 4 vCPUs (AMD EPYC, Intel Xeon).", "PBE0-D3(BJ) relaxations and vibrations, in the DFT code, 2 runs (33 to 45 atoms): 187 to 445 s each on 16 vCPUs (AMD EPYC).", "single points in four functionals, with PBE0's charges and bond orders, in the DFT code, 3 runs (33 to 45 atoms): 168 to 342 s each on 16 vCPUs (AMD EPYC).", "PBE0-D3(BJ) relaxations and vibrations, in the DFT code (12 atoms): 16 s on 4 vCPUs (AMD EPYC).", "single points in four functionals, with PBE0's charges and bond orders, in the DFT code (12 atoms): 53 s on 4 vCPUs (AMD EPYC).", "CCSD(T), not tried on CPUs once it had given no value on a GPU: 2 s on 4 vCPUs (AMD EPYC).", "CCSD(T) in a triple-zeta basis, and MP2 in a quadruple-zeta one, in the DFT code, 2 runs (33 to 45 atoms): 45 to 686 s each on one H200.", "CCSD(T) in a triple-zeta basis, and MP2 in a quadruple-zeta one, in the DFT code (12 atoms): 16 s on 8 vCPUs (AMD EPYC).", "search for the saddle point, with the learned potential OrbMol-v2 (45 atoms): 1,717 s on 4 vCPUs (AMD EPYC).", "PBE0-D3(BJ) saddle search and vibrations, in the DFT code (45 atoms): 416 s on 16 vCPUs (AMD EPYC)."]}